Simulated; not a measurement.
{"formula": "La6PtGa2", "space_group": "P-62m", "property": "orbital make-up of the electronic states", "method": {"name": "r²SCAN, with Löwdin's projections of the states", "program": "our DFT code", "known_error": "In our tests on 61 crystals, our DFT code and VASP agreed within 0.05 eV on a centre and 1 point on a share nine times in ten, but another choice of orbitals often changes a share by 10 to 60% of itself, and typically moves a centre by 0.1 eV, or by 0.3 for an early metal's d and 0.7 for a metal's p."}, "notes": ["Our DFT code projects the states on free atoms' orbitals, made orthogonal by Löwdin's method, and our own script averages over energy, so counts and shares are approximate.", "A shell's centre is the mean energy of the middle 80% of its filled states, over all its element's atoms, and its marks are the means around their 10% and 90% points. Its count includes its share of the bonds, so a formally empty shell has one too.", "Energies are from the Fermi level, and states are counted down to −12 eV, or −17 for La 5d, Ga 4s and Ga 4p. A shell may have gaps between its marks, so its centre is a mean and needn't be a level. Weight in a distant band can pull a mark far out, and the centre too.", "Densities of states are of both spins, and are converged to about 5%, except beside narrow peaks and in dips. Those at the Fermi level are averaged over about 0.1 eV, so beside a steep edge they take in its tail.", "The rest of the states lies in shells that aren't named, such as most elements' outer s, or in no orbital, as between the atoms. Most metals' empty p shells aren't projected on, so their neighbours' counts and shares take in part of that weight.", "The d shell of La is wide enough to take in part of the neighbours' states, so its weight in the filled states and at the Fermi level can be too high.", "The f shell of La is empty in the free atom, so its count is mixed in from other states, and its weight in the filled states and at the Fermi level depends much on the projection.", "These states are calculated without spin–orbit coupling, which would split Pt 5d."], "values": {"filled_shells": {"La 5d": {"electrons_per_atom": 2.2, "centre_eV": -1.45, "lower_mark_eV": -4.6, "upper_mark_eV": -0.3}, "La 4f": {"electrons_per_atom": 0.1, "centre_eV": -1.15, "lower_mark_eV": -3.9, "upper_mark_eV": -0.2}, "Pt 5d": {"electrons_per_atom": 8.8, "centre_eV": -3.49, "lower_mark_eV": -3.8, "upper_mark_eV": -3.1}, "Ga 4s": {"electrons_per_atom": 1.2, "centre_eV": -5.76, "lower_mark_eV": -6.1, "upper_mark_eV": -5.1}, "Ga 4p": {"electrons_per_atom": 2.2, "centre_eV": -1.19, "lower_mark_eV": -2.0, "upper_mark_eV": -0.4}}, "states_at_the_fermi_level_per_eV_per_atom": 0.67, "mean_states_per_eV_per_atom_in_ranges_from_the_fermi_level": {"−1.5 to 0 eV": 0.97, "−0.3 to 0 eV": 0.74, "0 to 0.3 eV": 1.08, "0 to 1.5 eV": 1.24}, "shares_at_the_fermi_level_percent": {"La 5d": 71, "La 4f": 9, "Ga 4p": 8, "Pt 5d": 3, "the rest": 10}, "states_at_the_fermi_level_per_eV_per_atom_of_its_element": {"La 5d": 0.71, "La 4f": 0.086, "Pt 5d": 0.15, "Ga 4s": 0.011, "Ga 4p": 0.24}}, "structure": {"cell": {"a": 8.167, "c": 4.614}, "sites": [["La", "3f", 0.4248, 0, 0], ["La", "3g", 0.7512, 0, 0.5], ["Pt", "1a", 0, 0, 0], ["Ga", "2d", "1/3", "2/3", 0.5]], "relaxed_in": "r²SCAN", "starting_structure": "a calculated one from the Alexandria database"}, "ground_state": {"method": "r²SCAN", "program": "our DFT code", "energy_above_hull_meV_per_atom": 31, "magnetic_order": "none"}, "notes_on_the_results": {"notes": ["Within 1.5 eV of the Fermi level the density of states, per eV and atom and averaged over about 0.1 eV, is highest (1.90) at the upper end of that range. Within 1.5 eV of the Fermi level it is lowest (0.41) at −1.35 eV."]}, "run_times": {"this_property": ["Our DFT code, r²SCAN single point with density of states (9 atoms, 200 k-points, 1,400-point k-mesh for the density of states): 28 s on 16 vCPUs (AMD EPYC)."]}}